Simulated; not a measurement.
{"formula": "LiClO4", "space_group": "Pnma", "property": "phonon spectrum", "method": {"name": "harmonic phonons by finite displacements in r²SCAN", "program": "Our DFT code for the forces and phonopy 4.13 for the interpolation, with our own scripts for the force constants and sums", "known_error": "In our tests of r²SCAN, 11 of 136 crystals with a measured structure had an imaginary mode, and in 7 crystals whose lowest mode was at 20i to 73i cm⁻¹, VASP's lay within 9 cm⁻¹ of it."}, "notes": ["The force constants are from frozen waves at 8 distinct wavevectors, on a superlattice that is at least 9 Å across.", "The LO–TO splitting is from Born charges and ε∞ found by perturbation theory in our DFT code with r²SCAN.", "The optical frequencies at Γ are without the shift of the longitudinal modes.", "The zone's boundary is listed only where a wave doubles the cell.", "The dispersion's lines are in the reciprocal axes of the conventional cell, and run from Γ up to the wave that doubles the primitive cell. A point with * is interpolated, which is least sure for the lowest branches, and can make a real mode imaginary. At ζ = 0 the longitudinal modes have their shift for that direction. On a superlattice under 10 Å across, a low mode with * can be off by half or more, as one was in our test of HfVGe.", "A negative frequency is an imaginary one.", "Wavevectors q are in the reciprocal axes of the conventional cell.", "The remaining notes are on the crystal's structure and ground state.", "The gap in r²SCAN is typically 20 to 30% too narrow, by our tests."], "caution": "Some of these results are doubtful; see the notes after them.", "structure": {"cell": {"a": 8.653, "b": 6.776, "c": 4.826}, "sites": [["Li", "4a", 0, 0, 0], ["Cl", "4c", 0.1823, 0.25, 0.4642], ["O", "4c", 0.1301, 0.25, 0.7487], ["O", "4c", 0.3508, 0.25, 0.4545], ["O", "8d", 0.128, 0.0746, 0.3274]], "relaxed_in": "r²SCAN", "starting_structure": "a measured one from the Crystallography Open Database"}, "values": {"has_imaginary_modes": true, "most_imaginary_frequency_cm-1": -104, "most_imaginary_at": "Γ", "highest_frequency_cm-1": 1221, "optical_frequencies_at_gamma_cm-1": [-104, -99, 67, 72, 94, 95, 97, 116, 120, 120, 122, 122, 125, 132, 142, 147, 152, 155, 156, 159, 160, 164, 170, 171, 190, 232, 236, 293, 306, 379, 388, 419, 430, 450, 460, 467, 473, 474, 475, 479, 482, 606, 609, 609, 610, 612, 620, 620, 621, 653, 659, 662, 672, 966, 967, 967, 970, 1063, 1082, 1102, 1105, 1116, 1120, 1132, 1140, 1161, 1165, 1180, 1202], "highest_longitudinal_frequency_at_gamma_cm-1": 1221, "frequencies_at_zone_boundary_cm-1": {"q = (1/2, 0, 0)": [-100, -100, 49, 49, 50, 50, 98, 98, 108, 108, 119, 119, 122, 122, 134, 134, 134, 134, 142, 142, 153, 153, 163, 163, 172, 172, 174, 174, 237, 237, 332, 332, 383, 383, 432, 432, 455, 455, 472, 472, 480, 480, 481, 481, 607, 607, 610, 610, 617, 617, 621, 621, 655, 655, 668, 668, 967, 967, 969, 969, 1084, 1084, 1108, 1108, 1130, 1130, 1140, 1140, 1181, 1181, 1190, 1190], "q = (1/2, 0, 1/2)": [-95, -95, 70, 70, 88, 88, 95, 95, 97, 97, 114, 114, 119, 119, 134, 134, 136, 136, 145, 145, 153, 153, 162, 162, 168, 168, 174, 174, 236, 236, 302, 302, 376, 376, 411, 411, 455, 455, 473, 473, 480, 480, 488, 488, 608, 608, 611, 611, 618, 618, 620, 620, 656, 656, 672, 672, 966, 966, 969, 969, 1079, 1079, 1095, 1095, 1152, 1152, 1158, 1158, 1175, 1175, 1197, 1197], "q = (0, 0, 1/2)": [-94, -94, 80, 80, 96, 96, 110, 110, 111, 111, 114, 114, 119, 119, 121, 121, 134, 134, 142, 142, 152, 152, 159, 159, 173, 173, 176, 176, 237, 237, 293, 293, 376, 376, 409, 409, 456, 456, 474, 474, 479, 479, 482, 482, 610, 610, 612, 612, 618, 618, 619, 619, 656, 656, 672, 672, 965, 965, 970, 970, 1086, 1086, 1095, 1095, 1152, 1152, 1154, 1154, 1175, 1175, 1198, 1198], "q = (0, 1/2, 0)": [21, 21, 33, 33, 71, 71, 73, 73, 82, 82, 94, 94, 100, 100, 115, 115, 148, 148, 152, 152, 160, 160, 162, 162, 168, 168, 180, 180, 264, 264, 291, 291, 400, 400, 420, 420, 460, 460, 463, 463, 475, 475, 478, 478, 608, 608, 609, 609, 616, 616, 618, 618, 666, 666, 669, 669, 967, 967, 969, 969, 1072, 1072, 1118, 1118, 1120, 1120, 1122, 1122, 1183, 1183, 1213, 1213], "q = (1/2, 1/2, 0)": [34, 34, 34, 34, 77, 77, 77, 77, 89, 89, 89, 89, 120, 120, 120, 120, 136, 136, 136, 136, 161, 161, 161, 161, 175, 175, 175, 175, 277, 277, 277, 277, 406, 406, 406, 406, 461, 461, 461, 461, 477, 477, 477, 477, 608, 608, 608, 608, 618, 618, 618, 618, 667, 667, 667, 667, 968, 968, 968, 968, 1100, 1100, 1100, 1100, 1119, 1119, 1119, 1119, 1198, 1198, 1198, 1198], "q = (0, 1/2, 1/2)": [41, 41, 52, 52, 87, 87, 103, 103, 111, 111, 112, 112, 124, 124, 125, 125, 136, 136, 136, 136, 144, 144, 150, 150, 156, 156, 179, 179, 268, 268, 274, 274, 388, 388, 398, 398, 462, 462, 465, 465, 477, 477, 480, 480, 608, 608, 610, 610, 617, 617, 618, 618, 664, 664, 668, 668, 965, 965, 969, 969, 1081, 1081, 1089, 1089, 1149, 1149, 1157, 1157, 1180, 1180, 1199, 1199], "q = (1/2, 1/2, 1/2)": [43, 43, 43, 43, 83, 83, 83, 83, 103, 103, 103, 103, 127, 127, 127, 127, 141, 141, 141, 141, 155, 155, 155, 155, 172, 172, 172, 172, 266, 266, 266, 266, 394, 394, 394, 394, 464, 464, 464, 464, 480, 480, 480, 480, 609, 609, 609, 609, 618, 618, 618, 618, 666, 666, 666, 666, 967, 967, 967, 967, 1086, 1086, 1086, 1086, 1147, 1147, 1147, 1147, 1193, 1193, 1193, 1193]}, "dispersion_cm-1": {"(ζ, 0, 0)": {"ζ = 0": [-104, -99, 0, 0, 0, 68, 72, 94, 97, 116, 119, 120, 122, 122, 125, 132, 141, 147, 152, 155, 156, 157, 159, 160, 170, 171, 173, 190, 232, 236, 293, 379, 379, 388, 430, 432, 450, 460, 473, 474, 475, 479, 482, 483, 606, 609, 609, 611, 612, 620, 621, 623, 653, 659, 662, 672, 966, 967, 967, 972, 1063, 1102, 1105, 1116, 1120, 1132, 1135, 1161, 1165, 1180, 1182, 1202], "ζ = 1/4*": [-103, -99, 26, 29, 53, 63, 66, 100, 101, 119, 120, 120, 123, 123, 128, 128, 142, 145, 145, 145, 153, 158, 159, 162, 170, 172, 174, 183, 234, 237, 304, 364, 380, 387, 431, 432, 451, 459, 472, 473, 478, 479, 481, 482, 607, 608, 610, 611, 614, 620, 620, 622, 654, 657, 665, 671, 967, 967, 967, 971, 1069, 1097, 1106, 1111, 1125, 1134, 1134, 1150, 1177, 1180, 1182, 1199], "ζ = 1/2": [-100, -100, 49, 49, 50, 50, 98, 98, 108, 108, 119, 119, 122, 122, 134, 134, 134, 134, 142, 142, 153, 153, 163, 163, 172, 172, 174, 174, 237, 237, 332, 332, 383, 383, 432, 432, 455, 455, 472, 472, 480, 480, 481, 481, 607, 607, 610, 610, 617, 617, 621, 621, 655, 655, 668, 668, 967, 967, 969, 969, 1084, 1084, 1108, 1108, 1130, 1130, 1140, 1140, 1181, 1181, 1190, 1190]}, "(0, ζ, 0)": {"ζ = 0": [-99, -54, 0, 0, 0, 67, 72, 94, 95, 97, 116, 119, 120, 122, 122, 125, 132, 141, 151, 152, 155, 156, 159, 160, 164, 170, 171, 190, 236, 275, 293, 306, 379, 419, 425, 430, 450, 460, 467, 473, 474, 476, 479, 482, 606, 609, 609, 610, 612, 620, 620, 621, 653, 662, 672, 675, 966, 967, 967, 970, 1063, 1082, 1102, 1105, 1116, 1120, 1140, 1161, 1165, 1180, 1202, 1221], "ζ = 1/4*": [-79, -41, 23, 33, 50, 63, 66, 88, 92, 97, 103, 104, 108, 114, 120, 128, 141, 149, 149, 151, 155, 157, 158, 164, 165, 169, 176, 187, 244, 280, 285, 302, 384, 419, 421, 423, 453, 460, 465, 471, 474, 475, 476, 481, 607, 609, 609, 609, 613, 619, 619, 619, 659, 664, 670, 673, 966, 967, 968, 970, 1065, 1079, 1106, 1109, 1116, 1119, 1134, 1146, 1170, 1186, 1206, 1219], "ζ = 1/2": [21, 21, 33, 33, 71, 71, 73, 73, 82, 82, 94, 94, 100, 100, 115, 115, 148, 148, 152, 152, 160, 160, 162, 162, 168, 168, 180, 180, 264, 264, 291, 291, 400, 400, 420, 420, 460, 460, 463, 463, 475, 475, 478, 478, 608, 608, 609, 609, 616, 616, 618, 618, 666, 666, 669, 669, 967, 967, 969, 969, 1072, 1072, 1118, 1118, 1120, 1120, 1122, 1122, 1183, 1183, 1213, 1213]}, "(0, 0, ζ)": {"ζ = 0": [-104, -99, 0, 0, 0, 67, 72, 94, 95, 97, 116, 119, 120, 122, 122, 125, 141, 145, 147, 152, 155, 156, 159, 160, 164, 171, 190, 232, 236, 242, 306, 313, 379, 388, 419, 442, 450, 460, 467, 473, 474, 475, 482, 499, 606, 609, 610, 612, 619, 620, 620, 622, 653, 659, 662, 672, 966, 967, 967, 970, 1063, 1082, 1103, 1105, 1120, 1132, 1140, 1161, 1165, 1180, 1202, 1211], "ζ = 1/4*": [-102, -92, 41, 49, 69, 87, 89, 95, 107, 110, 112, 112, 120, 125, 131, 137, 137, 139, 143, 149, 150, 150, 155, 161, 164, 170, 185, 218, 235, 236, 296, 304, 376, 384, 409, 428, 455, 456, 473, 474, 475, 476, 481, 490, 607, 608, 610, 614, 617, 619, 621, 621, 653, 659, 665, 674, 964, 967, 969, 970, 1071, 1083, 1093, 1123, 1133, 1139, 1141, 1162, 1164, 1184, 1193, 1208], "ζ = 1/2": [-94, -94, 80, 80, 96, 96, 110, 110, 111, 111, 114, 114, 119, 119, 121, 121, 134, 134, 142, 142, 152, 152, 159, 159, 173, 173, 176, 176, 237, 237, 293, 293, 376, 376, 409, 409, 456, 456, 474, 474, 479, 479, 482, 482, 610, 610, 612, 612, 618, 618, 619, 619, 656, 656, 672, 672, 965, 965, 970, 970, 1086, 1086, 1095, 1095, 1152, 1152, 1154, 1154, 1175, 1175, 1198, 1198]}}, "density_of_states": {"bin_width_cm-1": 100, "percent_of_modes": [9, 27, 5, 4, 14, 0, 17, 0, 0, 6, 4, 11, 1], "percent_imaginary": 2.6}, "mean_frequency_cm-1": null, "zero_point_energy_meV_per_atom": null, "vibrational_entropy_J_per_K_mol_atoms": null, "isochoric_heat_capacity_J_per_K_mol_atoms": null}, "ground_state": {"method": "r²SCAN", "program": "our DFT code", "energy_above_hull_meV_per_atom": 64, "magnetic_order": "none"}, "notes_on_the_results": {"notes": ["There are imaginary modes at 4 of the 8 wavevectors that were calculated. The lowest calculated mode is 104i cm⁻¹ at Γ. It has 86% of its kinetic energy on Li and 13% on O. Li moves furthest. So the crystal would distort at 0 K, unless zero-point motion prevents it. Heat can make such a structure stable, which harmonic phonons can't show.", "The sums over the modes don't count as values, since they need every mode to be real. With every imaginary mode, which is 2.6% of all, taken as a real one of the same size, the sums over the zone give a mean frequency of 486 cm⁻¹, a zero-point energy of 90.3 meV per atom, and at 298 K an entropy of 19.6 and a heat capacity of 16.3 J/(K·mol of atoms). The lowest gap in the spectrum runs from 442 to 450 cm⁻¹.", "The remaining notes are on the crystal's structure and ground state.", "Learned potentials relaxed some other structures of this formula and put them higher, and DFT didn't calculate them, so one may still be lower."]}, "run_times": {"this_property": ["Our DFT code, r²SCAN single point (24 atoms, 64 k-points): 18 s on 4 vCPUs (AMD EPYC).", "Our DFT code, r²SCAN single point, 96 runs: from 7 s (24 atoms, 64 k-points) to 30 s (48 atoms, 32 k-points) on 16 vCPUs, summing to 26 min.", "Our DFT code, r²SCAN DFPT permittivity and Born charges with their ground state (24 atoms, 36 k-points, further k-points of its own for the field's response): 16 s on 16 vCPUs (AMD EPYC).", "phonopy, phonon spectrum and thermal properties from given force constants (24 atoms): 5 s on 4 vCPUs (AMD EPYC).", "phonopy, phonon density of states from given force constants (24 atoms): 2 s on 4 vCPUs (AMD EPYC).", "phonopy, phonon dispersion from given force constants (24 atoms): 2 s on 4 vCPUs (AMD EPYC).", "Together these used 7.0 vCPU-hours."]}}